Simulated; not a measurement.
{"formula": "TlCdSeCl", "space_group": "P3m1", "property": "band gap", "method": {"name": "HSE06, without phonons or spin–orbit coupling, but for the values that name the coupling", "program": "dft", "known_error": "In our tests on 150 semiconductors to which it gave 1 to 4 eV, HSE06 missed the measured gap by 0.3 eV on average, and was up to about 1 eV too narrow in ionic ones."}, "notes": ["HSE06's band edges were sought on its k-mesh, at points where the ground state's bands lie at or near their edges, and where its own levels pointed to a narrower gap. So a place that symmetry doesn't fix is usually taken from those bands, and is only rough.", "The change that spin–orbit coupling makes to the gap is from HSE06 made self-consistent with it.", "In our tests on five halides of Tl or Pb, HSE06's gap with the coupling was 0.4 to 1.0 eV narrower than the measured one.", "Coordinates of k are in the reciprocal axes of the conventional cell."], "structure": {"cell": {"a": 4.294, "c": 7.598}, "sites": [["Tl", "1a", 0, 0, 0], ["Cd", "1b", "1/3", "2/3", 0.4261], ["Se", "1c", "2/3", "1/3", 0.3041], ["Cl", "1b", "1/3", "2/3", 0.7601]], "relaxed_in": "r²SCAN+rVV10", "starting_structure": "a calculated one from the Alexandria database"}, "values": {"band_gap_eV": 2.32, "gap_type": "indirect", "valence_top_at": "near k = (0.04, 0.04, 0.5)", "conduction_bottom_at": "A", "least_direct_gap_eV": 2.41, "least_direct_gap_at": "A", "band_gap_with_spin_orbit_eV": 2.19, "least_direct_gap_with_spin_orbit_eV": 2.3}, "ground_state": {"method": "r²SCAN+rVV10", "program": "dft", "energy_above_hull_meV_per_atom": 74, "band_gap_eV": 1.9, "band_gap_with_spin_orbit_eV": 1.78, "magnetic_order": "none"}, "notes_on_the_results": {"notes": ["At their nearest, the two edges' k-points lie 0.13 Å⁻¹ apart."]}, "run_times": {"this_property": ["HSE06 single point with band energies, 2 runs (4 atoms, bands at 2 k-points): 12 s (36 k-points) and 17 s (81 k-points) on 16 vCPUs (Intel Xeon).", "HSE06+SOC single point with band energies (4 atoms, 36 k-points, bands at 2 k-points): 88 s on 16 vCPUs (Intel Xeon).", "Together these used 31 vCPU-minutes."]}}